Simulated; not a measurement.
{"formula": "Sr2PdAuIn4", "space_group": "Amm2", "property": "orbital make-up of the electronic states", "method": {"name": "r²SCAN, with Löwdin's projections of the states", "program": "our DFT code", "known_error": "In our tests on 61 crystals, our DFT code and VASP agreed within 0.05 eV on a centre and 1 point on a share nine times in ten, but another choice of orbitals often changes a share by 10 to 60% of itself, and typically moves a centre by 0.1 eV, or by 0.3 for an early metal's d and 0.7 for a metal's p."}, "notes": ["Our DFT code projects the states on free atoms' orbitals, made orthogonal by Löwdin's method, and our own script averages over energy, so counts and shares are approximate.", "A shell's centre is the mean energy of the middle 80% of its filled states, over all its element's atoms, and its marks are the means around their 10% and 90% points. Its count includes its share of the bonds, so a formally empty shell has one too.", "Energies are from the Fermi level, and states are counted down to −12 eV, or −17 for In 5s and In 5p. A shell may have gaps between its marks, so its centre is a mean and needn't be a level. Weight in a distant band can pull a mark far out, and the centre too.", "Densities of states are of both spins, and are converged to about 5%, except beside narrow peaks and in dips. Those at the Fermi level are averaged over about 0.1 eV, so beside a steep edge they take in its tail.", "The rest of the states lies in shells that aren't named, such as most elements' outer s, or in no orbital, as between the atoms. Most metals' empty p shells aren't projected on, so their neighbours' counts and shares take in part of that weight.", "The empty d shell of Sr is projected on for the shares, and not for the counts.", "The d shell of Sr is wide enough to take in part of the neighbours' states, so its weight at the Fermi level can be too high.", "These states are calculated without spin–orbit coupling, which would split Au 5d and In 5p."], "values": {"filled_shells": {"Pd 4d": {"electrons_per_atom": 9.4, "centre_eV": -3.12, "lower_mark_eV": -4.1, "upper_mark_eV": -2.1}, "Au 5d": {"electrons_per_atom": 9.6, "centre_eV": -5.05, "lower_mark_eV": -6.0, "upper_mark_eV": -4.1}, "In 5s": {"electrons_per_atom": 1.3, "centre_eV": -5.51, "lower_mark_eV": -8.0, "upper_mark_eV": -1.6}, "In 5p": {"electrons_per_atom": 2.4, "centre_eV": -2.55, "lower_mark_eV": -6.3, "upper_mark_eV": -0.4}}, "states_at_the_fermi_level_per_eV_per_atom": 0.38, "mean_states_per_eV_per_atom_in_ranges_from_the_fermi_level": {"−1.5 to 0 eV": 0.46, "−0.3 to 0 eV": 0.42, "0 to 0.3 eV": 0.35, "0 to 1.5 eV": 0.35}, "shares_at_the_fermi_level_percent": {"In 5p": 53, "Sr 4d": 22, "In 5s": 9, "Pd 4d": 4, "Au 5d": 2, "the rest": 9}, "states_at_the_fermi_level_per_eV_per_atom_of_its_element": {"Sr 4d": 0.33, "Pd 4d": 0.13, "Au 5d": 0.062, "In 5s": 0.07, "In 5p": 0.4}}, "structure": {"cell": {"a": 7.871, "b": 4.593, "c": 11.173}, "sites": [["Sr", "2a", 0, 0, 0], ["Sr", "2b", 0.5, 0, 0.1273], ["Pd", "2a", 0, 0, 0.2793], ["Au", "2b", 0.5, 0, 0.8435], ["In", "4c", 0.1916, 0, 0.711], ["In", "4c", 0.2996, 0, 0.4134]], "relaxed_in": "r²SCAN", "starting_structure": "a calculated one from the Open Quantum Materials Database"}, "ground_state": {"method": "r²SCAN", "program": "our DFT code", "energy_above_hull_meV_per_atom": 4, "magnetic_order": "none"}, "notes_on_the_results": {"notes": ["Within 1.5 eV of the Fermi level the density of states, per eV and atom and averaged over about 0.1 eV, is highest (0.59) at −1.15 eV. Within 1.5 eV of the Fermi level it is lowest (0.28) at the lower end of that range."]}, "run_times": {"this_property": ["Our DFT code, r²SCAN single point with density of states, 2 runs (8 atoms, 405 k-points, 2,304-point k-mesh for the density of states): 52 to 55 s each on 16 vCPUs (AMD EPYC).", "Of these, the runs added for the analysis of the shells (methods run: r²SCAN) used 15 vCPU-minutes.", "Of these, the runs added for the analysis of the Fermi level (methods run: r²SCAN) used 14 vCPU-minutes.", "A calculation may also rest on runs that weren't added for it."]}}